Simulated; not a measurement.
{"formula": "Sm2Mo4O15", "space_group": "P-1", "property": "orbital make-up of the electronic states", "method": {"name": "r²SCAN, with Löwdin's projections of the states", "program": "our DFT code", "known_error": "In our tests on 61 crystals, our DFT code and VASP agreed within 0.05 eV on a centre and 1 point on a share nine times in ten, but another choice of orbitals often changes a share by 10 to 60% of itself, and typically moves a centre by 0.1 eV, or by 0.3 for an early metal's d and 0.7 for a metal's p."}, "notes": ["Our DFT code projects the states on free atoms' orbitals, made orthogonal by Löwdin's method, and our own script averages over energy, so counts and shares are approximate.", "A shell's centre is the mean energy of the middle 80% of its filled states, over all its element's atoms, and its marks are the means around their 10% and 90% points. Its count includes its share of the bonds, so a formally empty shell has one too.", "What a shell has below the lowest energy that is counted, as in the 2s bands of N, O and F, is left out, so its count can be short.", "Energies are from the valence-band top, and states are counted down to −12 eV. A shell may have gaps between its marks, so its centre is a mean and needn't be a level. Weight in a distant band can pull a mark far out, and the centre too.", "The shares of the highest filled and the lowest empty state are means over any states that are degenerate with them. Those within 0.3 eV can differ, since a flatter band nearby can outweigh that state.", "The rest of the states lies in shells that aren't named, such as most elements' outer s, or in no orbital, as between the atoms. Most metals' empty p shells aren't projected on, so their neighbours' counts and shares take in part of that weight.", "The d shell of Sm is wide enough to take in part of the neighbours' states, so its weight in the filled states can be too high.", "The remaining notes are on the crystal's structure and ground state.", "Sm is calculated as trivalent, with its 4f electrons held in the core, so their moment and levels are left out. Its PAW file is pslibrary's, regenerated with an added f projector that was set by agreement with VASP.", "Sm's empty 4f level may really lie below the conduction band, and narrow the gap.", "The gap in r²SCAN is usually too narrow, unless a real 4f level lies inside it."], "structure": {"cell": {"a": 9.405, "b": 10.972, "c": 11.519, "alpha": 104.34, "beta": 109.47, "gamma": 108.92}, "sites": [["Sm", "2i", 0.2152, 0.5566, 0.5902], ["Sm", "2i", 0.2346, 0.7228, 0.1749], ["Sm", "2i", 0.3351, 0.1593, 0.7985], ["Mo", "2i", 0.0662, 0.3682, 0.2031], ["Mo", "2i", 0.0853, 0.8109, 0.447], ["Mo", "2i", 0.0895, 0.0328, 0.1818], ["Mo", "2i", 0.267, 0.4818, 0.9202], ["Mo", "2i", 0.4156, 0.2766, 0.5188], ["Mo", "2i", 0.4739, 0.0655, 0.1327], ["O", "1a", 0, 0, 0], ["O", "2i", 0.0296, 0.4339, 0.3419], ["O", "2i", 0.0343, 0.6596, 0.4878], ["O", "2i", 0.055, 0.4215, 0.8888], ["O", "2i", 0.0923, 0.0035, 0.8005], ["O", "2i", 0.1029, 0.1999, 0.6667], ["O", "2i", 0.1095, 0.8799, 0.1673], ["O", "2i", 0.119, 0.7126, 0.948], ["O", "2i", 0.1477, 0.245, 0.225], ["O", "2i", 0.1876, 0.9643, 0.5929], ["O", "2i", 0.2187, 0.509, 0.1998], ["O", "2i", 0.2259, 0.8078, 0.378], ["O", "2i", 0.2468, 0.1187, 0.3804], ["O", "2i", 0.2893, 0.5154, 0.784], ["O", "2i", 0.326, 0.1115, 0.1662], ["O", "2i", 0.3344, 0.3547, 0.9466], ["O", "2i", 0.3349, 0.7872, 0.7547], ["O", "2i", 0.3415, 0.4023, 0.548], ["O", "2i", 0.3844, 0.6437, 0.066], ["O", "2i", 0.4111, 0.0565, 0.9596], ["O", "2i", 0.4167, 0.6645, 0.5205], ["O", "2i", 0.452, 0.9261, 0.1944], ["O", "2i", 0.4744, 0.234, 0.6612]], "relaxed_in": "r²SCAN", "starting_structure": "a measured one from the Crystallography Open Database"}, "values": {"filled_shells": {"Sm 5d": {"electrons_per_atom": 1.1, "centre_eV": -2.92, "lower_mark_eV": -4.4, "upper_mark_eV": -1.0}, "Mo 4d": {"electrons_per_atom": 3.4, "centre_eV": -3.75, "lower_mark_eV": -4.8, "upper_mark_eV": -2.6}, "O 2p": {"electrons_per_atom": 4.7, "centre_eV": -2.04, "lower_mark_eV": -4.2, "upper_mark_eV": -0.4}}, "shares_within_0.3_eV_of_the_valence_band_top_percent": {"O 2p": 97, "Mo 4d": 1, "the rest": 2}, "shares_within_0.3_eV_of_the_conduction_band_bottom_percent": {"Mo 4d": 66, "O 2p": 29, "Sm 5d": 2, "the rest": 3}, "shares_of_the_highest_filled_state_percent": {"O 2p": 98, "Sm 5d": 1, "the rest": 1}, "shares_of_the_lowest_empty_state_percent": {"Mo 4d": 66, "O 2p": 28, "Sm 5d": 2, "the rest": 4}}, "ground_state": {"method": "r²SCAN", "program": "our DFT code", "energy_above_hull_meV_per_atom": 0, "magnetic_order_without_4f_moments": "none"}, "run_times": {"this_property": ["Our DFT code, r²SCAN single point with density of states (63 atoms, 36 k-points, 252-point k-mesh for the density of states): 8.9 min on 16 vCPUs (AMD EPYC)."]}}